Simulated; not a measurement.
{"formula": "Co4Nb2O9", "space_group": "P-3c1", "property": "the electronic and static permittivities, Born charges and optical vibrations at Γ", "method": {"name": "the dielectric response, starting from the crystal as relaxed in HSE06", "program": "our DFT code", "as_run": ["Our DFT code calculated the response to a field and the vibrations at Γ by perturbation theory in HSE06, for the relaxed crystal, in its magnetic order. The force constants come from a coarser k-mesh than usual, on which soft polar vibrations come out too soft."], "in_general": "Perturbation theory gives the electronic permittivity and, except in most magnets, the Born charges. Where it can't take the ground state's functional, another stands in. Harmonic vibrations give the ions' part. Against measurements, r²SCAN's electronic permittivity was typically 5% off (HSE06's 2%), at worst 31% high or 66% low, and the top frequency 3%. Across 120 crystals, r²SCAN's static permittivity was typically 4% off below 20, and 21% above. Our DFT code gives the electrons' response and force constants. A repeat uses VASP. Our own scripts take slopes where runs give only forces or Berry phases, impose symmetry and sum rules, find the modes, and apply Gonze and Lee's formulas."}, "notes": ["Our DFT code calculated the response to a field and the vibrations at Γ by perturbation theory in HSE06, for the relaxed crystal, in its magnetic order. The force constants come from a coarser k-mesh than usual, on which soft polar vibrations come out too soft."], "caution": "Some of these results are doubtful; see the notes after them.", "structure": {"cell": {"a": 5.169, "c": 14.094}, "sites": [["Co", "4d", "1/3", "2/3", 0.0154], ["Co", "4d", "1/3", "2/3", 0.3051], ["Nb", "4c", 0, 0, 0.1418], ["O", "6f", 0.2865, 0, 0.25], ["O", "12g", 0.0226, 0.3403, 0.9155]], "relaxed_in": "HSE06", "starting_structure": "a measured one from the Crystallography Open Database"}, "values": {"electronic_permittivity": null, "static_permittivity": null, "refractive_index": null, "birefringence": null, "lowest_optical_vibration_at_Γ_in_cm⁻¹": null, "highest_vibration_at_Γ_without_the_longitudinal_shift_in_cm⁻¹": null, "highest_vibration_at_Γ_with_the_longitudinal_shift_in_cm⁻¹": null}, "notes_on_the_results": {"notes": ["This tool's values are printed only as calculated, and are too unsure to count as results. It has a soft vibration that may be polar, which may need a finer k-mesh than is used for a cell of this size.", "Electronic permittivity ε∞, with the ions held: 4.91 in the plane of a and b and 4.53 along c, with a mean of 4.78. Well below the gap and above the vibrations, the mean gives a refractive index of 2.187, and the birefringence is 0.086, with the lower index for a field along c.", "Born charges in e, as means over directions: Co1 +2.55, Co2 +2.21 (principal values +1.89, +2.37 and +2.37), Nb +6.16, O1 −2.44 (principal values −3.03, −2.73 and −1.57), O2 −2.42 (principal values −4.11, −1.79 and −1.35).", "Static permittivity, with the ions free and the cell held: 17.2 in the plane of a and b and 20.3 along c, with a mean of 18.2. Of the 13.4 that the ions add to the mean, 2.71 comes from the vibration at 260 cm⁻¹ (kinetic energy 70% O and 29% Nb), 2.26 from that at 252 cm⁻¹ (73% O and 24% Co) and 1.31 from that at 375 cm⁻¹ (88% O). The lowest vibration that adds 0.1 or more is at 57 cm⁻¹ (39% Co, 39% Nb and 21% O), and adds 0.82. The polar vibrations' mean frequency, weighted by what each adds and taken over inverse squares, is 176 cm⁻¹.", "Optical vibrations at Γ, without the longitudinal shift, run from 57 to 806 cm⁻¹, and number 87. The lowest one's kinetic energy is 39% Co, 39% Nb and 21% O, and the highest one's 95% O. With the field that a long polar wave brings, the polar vibrations reach 786 cm⁻¹ at most, so the highest frequency is still the 806 of one that isn't polar."], "on_the_method": {"caveats": ["This tool's values are printed only as calculated, and are too unsure to count as results. It has a soft vibration that may be polar, which may need a finer k-mesh than is used for a cell of this size."]}}, "run_times": {"this_calculation": ["Our DFT code, HSE06 DFPT Γ-point phonons with their ground state (30 atoms, 36 k-points, spin-polarised): 4.3 h on 32 vCPUs (AMD EPYC).", "Our DFT code, HSE06 single point (30 atoms, 36 k-points, spin-polarised): 1.9 min on 16 vCPUs (AMD EPYC).", "Our DFT code, HSE06 DFPT permittivity and Born charges with their ground state (30 atoms, 36 k-points, spin-polarised): 40 min on 32 vCPUs (AMD EPYC).", "Together these used 159 vCPU-hours."]}}